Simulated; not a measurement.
{"formula": "ThPaO4", "space_group": "R-3m", "property": "band gap", "method": {"name": "HSE06, without phonons or spin–orbit coupling", "program": "dft", "known_error": "In our tests on four magnetic dioxides of actinides, HSE06 missed the measured gap by 0.3 eV on average."}, "notes": ["The least direct gap is taken within one spin.", "HSE06's band edges were sought on its k-mesh, at points where the ground state's bands lie at or near their edges, and where its own levels pointed to a narrower gap. So a place that symmetry doesn't fix is usually taken from those bands, and is only rough.", "HSE06 with spin–orbit coupling isn't set up here for magnets.", "Spin–orbit coupling, which is left out, splits a partly filled f shell, and may change this gap markedly.", "Coordinates of k are in the reciprocal axes of the conventional cell.", "The remaining notes are on the crystal's structure and ground state.", "Few compounds of Pa have been made, so a missing competing phase is likelier than usual.", "A partly filled 5f shell has several states in r²SCAN, and a calculation can end in one that is up to 0.1 eV per atom above the lowest, with another gap and another ranking of the magnetic orders.", "r²SCAN can give a metal moments that are too large, or that the real one lacks, and can choose the wrong order."], "caution": "The crystal's structure or ground state is in some doubt; see the notes after the results.", "values": {"band_gap_eV": 1.39, "gap_type": "indirect", "valence_top_at": "Γ", "conduction_bottom_at": "near k = (0.37, 0.27, 0.23)", "least_direct_gap_eV": 1.57, "least_direct_gap_at": "near k = (0.29, 0, 0.43)", "band_gap_with_spin_orbit_eV": null, "sizes_of_the_largest_moments_within_atomic_spheres_μB": {"Pa": 0.8}}, "structure": {"cell": {"a": 3.918, "c": 19.188}, "sites": [["Th", "3a", 0, 0, 0], ["Pa", "3b", 0, 0, 0.5], ["O", "6c", 0, 0, 0.1266], ["O", "6c", 0, 0, 0.3767]], "relaxed_in": "r²SCAN", "starting_structure": "a calculated one from the Alexandria database"}, "ground_state": {"method": "r²SCAN", "program": "dft", "energy_above_hull_meV_per_atom": 17, "band_gap_eV": 0.0, "band_gap_with_spin_orbit_eV": 0.0, "magnetic_order": "ferromagnetic"}, "notes_on_the_results": {"notes": ["Both edges belong to the majority spin.", "The structure was relaxed as a metal's, since r²SCAN leaves it no gap.", "The remaining notes are on the crystal's structure and ground state.", "The ground state's moments on protactinium are the spins alone, without the orbital moments that spin–orbit coupling brings. The real moments on protactinium, and their order, may be quite different, or they may vanish.", "A distortion to a lower symmetry strains the crystal by up to 0.2% and shifts atoms by up to 0.01 Å, which is averaged out in the structure that is given.", "r²SCAN puts the filled 5f levels of protactinium too high and the empty ones too low, which can close a gap, and then makes its magnetic order unreliable. Such salts are usually insulators, so the real crystal may well have a gap.", "Spin–orbit coupling takes the ground state's density of states at the Fermi level from 0.30 to 0.36 per eV per atom."]}, "run_times": {"this_property": ["HSE06 single point with band energies, 3 runs (6 atoms, 196 k-points, bands at 10 k-points, spin-polarised): 5.4 to 7.6 min each on 16 vCPUs (Intel Xeon), summing to 20 min.", "PBEsol+U single point, 2 runs (6 atoms, 30 k-points, spin-polarised): 9 to 10 s each on 4 vCPUs (Intel Xeon).", "PBEsol+U search for the lowest filling of the orbitals (6 atoms, 30 k-points, spin-polarised, light settings): 1.9 min on 4 vCPUs (Intel Xeon).", "Together these used 5.5 vCPU-hours."]}}